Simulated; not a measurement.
{"formula": "LaTiO3", "space_group": "R-3c", "property": "band gap and magnetic moments under pressure", "method": {"name": "r²SCAN+U (U = 1.4 eV on Ti), from cells of slightly less and more volume with the shape and atoms relaxed, at 0 K", "program": "dft", "known_error": "In our tests of r²SCAN on nine mostly stiff crystals without moments, the gap's dE/d ln V was on average 1.0 eV from the measured one and its dE/dP 7 meV per GPa, though a soft crystal's error per GPa can be many times that, and those tests say nothing of a magnet's slopes."}, "notes": ["The remaining notes are on the crystal's structure and ground state.", "r²SCAN+U can choose the wrong magnetic order, or give one to a crystal that really has none.", "A U can give moments to a compound with one d electron that really has none, as it does the metal SrVO₃, and VO₂, whose ions really pair.", "With a U, an order of the d orbitals can distort a crystal far more than it really does."], "caution": "Some of these results are doubtful; see the notes after them.", "structure": {"cell": {"a": 5.744, "c": 13.131}, "sites": [["La", "6a", 0, 0, 0.25], ["Ti", "6b", 0, 0, 0], ["O", "18e", 0.4198, 0, 0.25]], "relaxed_in": "r²SCAN+U (U = 1.4 eV on Ti)", "starting_structure": "a calculated one from the Open Quantum Materials Database"}, "values": {"gap_slope_with_pressure_meV_per_GPa": -15.1, "gap_slope_with_log_volume_eV": 2.69, "least_direct_gap_slope_with_log_volume_eV": null, "log_moment_slope_with_log_volume": 0.46, "hydrostatic_bulk_modulus_GPa": 178}, "ground_state": {"method": "r²SCAN+U", "program": "dft", "energy_above_hull_meV_per_atom": 11, "band_gap_eV": 1.09, "magnetic_order": "antiferromagnetic"}, "notes_on_the_results": {"notes": ["With 2% less and more volume (steps of 0.02 in ln V), and the shape and atoms relaxed, in the same magnetic order, the pressure changes by +3.72 and −3.40 GPa, which is a bulk modulus of 178 GPa. Each 1% of volume changes a by 0.28% and c by 0.44%.", "The r²SCAN+U gap changes by −55 meV when squeezed and by +53 meV when stretched, so dE/d ln V is 2.69 eV and dE/dP is −15.1 meV per GPa.", "The least direct gap changes by −25 meV when squeezed and by +17 meV when stretched. Those make no single slope. The squeezed side alone gives a dE/d ln V of 1.23 eV and the stretched side 0.83, and neither counts as a result.", "The integral of the spin density's size, which is 0.19 μB per atom, changes by −0.92% when squeezed and by +0.90% when stretched, so d ln m/d ln V is 0.46.", "The remaining notes are on the crystal's structure and ground state.", "The crystal's relaxation began in space group Imma with 10 atoms in the primitive cell, and didn't keep that symmetry, though it ended within 0.03 Å of some that it had lacked.", "The crystal lies 11 meV per atom above another structure of this formula, a measured one (COD 1532652) in space group Pnma.", "Against the structure on which the magnetic orders were first compared, the lowest one's relaxation strains the crystal by up to 3.9% and shifts atoms by up to 0.34 Å."]}, "run_times": {"this_property": ["r²SCAN+U relaxation in a fixed cell, 11 runs (20 atoms, 160 k-points, spin-polarised): from 53 s (2 steps) to 2.6 min (6 steps) on 16 vCPUs (AMD EPYC), summing to 21 min.", "r²SCAN+U single point, 3 runs (10 atoms, 7×7×7 k-mesh, spin-polarised): 17 to 23 s each on 16 vCPUs (AMD EPYC), summing to 61 s.", "r²SCAN+U single point with band energies, 3 runs (10 atoms, 7×7×7 k-mesh, spin-polarised): from 19 s to 26 s (both of those: bands at 126 k-points) on 16 vCPUs (AMD EPYC), summing to 70 s.", "Together these used 6.1 vCPU-hours."]}}